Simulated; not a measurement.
{"material": "I4/mcm Ta₅Si₃(110) on Fm-3m Ni(110)", "family": "joints between two conductors", "design": {"substrate": "Ni", "film": "Ta5Si3", "fit": 1}, "method": "One abrupt interface between two stoichiometric slabs in vacuum, at 0 K, with the film strained to the substrate. Indices are on the axes of each space group's standard setting. Each crystal was relaxed beforehand in r²SCAN+rVV10 in VASP. The learned potential PET-MAD ranked its faces and endings, and with D3 chose the arrangement, and but for magnetic metals and some other magnets set the film's thinning and inner displacements and each slab's far face, which DFT holds as they are. r²SCAN+rVV10 in our DFT code (PAW, 480 eV, dipole correction) relaxed up to 6 Å on each side of the interface, and the same atoms of each slab alone, for up to three pairs of endings. The values are those of the pair with the highest work of separation less the cost of its two cuts, which is the potential's less what the bare slabs gain in DFT.", "check_against_measurements": {"summary": "The works were compared with published values for 30 pairs. The 6 pairs of solid elements, whose values rest on estimated surface energies, were 0.27 J/m² off (root mean square), but the 24 of a metal on a carbide, nitride or boride, mostly measured as liquid drops and then raised by 28% (the median by which the solid metals' calculated surface energies exceed their liquids' measured surface tensions), were 1.3 J/m² too high on average, and their differences hardly beat predicting none (1.15 against 1.26 J/m²). The work functions of 41 faces, nearly all of elements, were 0.31 eV off, and 0.11 eV too low on average. Works between other compounds, and the distance, are unchecked. About a fifth of the library was added after this comparison: most of its magnets, ordered alloys and semimetals, every crystal of over 24 atoms, and those with Pr, Nd or a noble gas.", "properties": {"work of separation": {"bar": "missed, with an error in a change of 1.18 J/m², against a bar of 0.45 and 1.44 for predicting no change", "least_change_taken_as_resolved": "1.45 J/m²"}, "contact potential": {"bar": "missed, with an error in a change of 0.41 eV, against a bar of 0.30 and 0.82 for predicting no change", "least_change_taken_as_resolved": "0.45 eV"}}}, "warnings": ["Nothing tests how far the two crystals would react in time, or whether this interface could be grown. Other faces, endings or oxygen contents can give very different values."], "substrate": {"formula": "Ni", "space_group": "Fm-3m", "lattice_lengths_A": [3.469, 3.469, 3.469], "face": "(110)", "cells_in_the_ending": 1, "outer_planes_before_relaxing": "Ni, Ni at 1.2 Å, Ni at 2.5 Å", "bare_work_function_eV": 4.33}, "film": {"formula": "Ta5Si3", "space_group": "I4/mcm", "lattice_lengths_A": [9.935, 9.935, 5.081], "face": "(110)", "cells_in_the_ending": 1, "outer_planes_before_relaxing": "Ta₂Si, Ta₂ at 1.1 Å, Ta₂Si₂ at 2.5 Å", "on_the_relaxed_bare_face": "each element's outermost atom lies at a depth of 0.0 Å for Si and 0.1 Å for Ta", "note": "The lattice lengths are the unstrained crystal's, and the bare levels the strained film's.", "bare_work_function_eV": 4.07}, "fit": "1 cell of Ta₅Si₃(110) on 4 of Ni(110), with [001] along [1-10], in 34.0 Å² and 72 atoms; the film is strained by −1.2% and −3.4% in the plane and +1.4% along its normal", "values": {"work_of_separation_J_per_m2": 5.51, "shortest_distance_across_A": 2.24, "contact_potential_eV": -0.26}, "standard_errors": {}, "definitions": {"work_of_separation_J_per_m2": "The energy to part the interface into two relaxed slabs, with the film still strained.", "shortest_distance_across_A": "The shortest distance between an atom of the substrate and one of the film.", "contact_potential_eV": "The film's work function less the substrate's, on the bare faces that join."}, "search": ["the learned potential PET-MAD, with D3's dispersion, relaxed 30 placings of 3 pairs of endings, and has a work of separation of 6.00 J/m² for this one", "Ta₅Si₃ ends, before relaxing and in one cell of its face, in Ta₂Si, Ta₂ at 1.1 Å, Ta₂Si₂ at 2.5 Å", "in the search, ferromagnetic Ni kept its bulk's structure throughout"], "other_endings": ["in the same DFT with Ta₅Si₃ ending in Ta₂, Ta₂Si at 1.0 Å, Si₂ at 2.1 Å, which ranks 0.57 J/m² behind: contact potential −0.10 eV and work of separation 4.99 J/m², with a bare work function of 4.23 eV for Ta₅Si₃ and Si–Ni nearest across (its joined cell's furthest atom, of Ni, moved 1.13 Å)", "in the same DFT with Ta₅Si₃ ending in Si₂, Ta₂Si at 1.1 Å, Ta₂ at 2.1 Å, which ranks 0.65 J/m² behind: contact potential +0.54 eV and work of separation 4.85 J/m², with a bare work function of 4.87 eV for Ta₅Si₃ and Si–Ni nearest across (its joined cell's furthest atom, of Ni, moved 0.53 Å)"], "bonding": "shortest distance across 2.24 Å (Si–Ni, the film's atom first); contacts within 1.17 times their covalent radii and 0.7 Å of both atoms' shortest: Si–Ni 5.9 per nm² at 2.24 Å, Ta–Ni 41.1 per nm² at 2.54–2.73 Å", "structure": {"cell_A": [[-4.906, 0.0, 0.0], [-2.453, -6.938, 0.0], [0.0, 0.0, 40.32]], "symbols": "Ni Ni Ni Ni Ni Ni Ni Ni Ni Ni Ni Ni Ni Ni Ni Ni Ni Ni Ni Ni Ni Ni Ni Ni Ni Ni Ni Ni Ni Ni Ni Ni Ni Ni Ni Ni Ni Ni Ni Ni Si Si Ta Ta Si Ta Ta Ta Ta Si Si Ta Ta Si Ta Ta Si Si Ta Ta Si Ta Ta Ta Ta Si Si Ta Ta Si Ta Ta", "substrate_atoms": 40, "positions_from_the_learned_potential_A": [[-3.68, -1.73, 7.32], [-4.91, -3.47, 8.54], [-3.68, -1.73, 9.77], [-4.91, -0.0, 11.0], [-3.68, -1.73, 12.22], [-4.91, -3.47, 13.45], [-3.68, -1.73, 14.68], [-4.91, -3.47, 15.9], [-3.68, -1.73, 17.13], [-4.91, -3.47, 18.35], [-1.23, -1.73, 7.32], [-2.45, -3.47, 8.54], [-1.23, -1.73, 9.77], [-2.45, -0.0, 11.0], [-1.23, -1.73, 12.22], [-2.45, -3.47, 13.45], [-1.23, -1.73, 14.68], [-2.45, -3.47, 15.9], [-1.23, -1.73, 17.13], [-2.45, -3.47, 18.35], [-3.68, -5.2, 7.32], [-2.45, 0.0, 8.54], [-3.68, -5.2, 9.77], [-4.91, -3.47, 11.0], [-3.68, -5.2, 12.22], [-2.45, 0.0, 13.45], [-3.68, -5.2, 14.68], [-2.45, 0.0, 15.9], [-3.68, -5.2, 17.13], [-2.45, 0.0, 18.35], [-6.13, -5.2, 7.32], [0.0, 0.0, 8.54], [-6.13, -5.2, 9.77], [-2.45, -3.47, 11.0], [-6.13, -5.2, 12.22], [0.0, 0.0, 13.45], [-6.13, -5.2, 14.68], [0.0, 0.0, 15.9], [-6.13, -5.2, 17.13], [0.0, 0.0, 18.35], [-2.45, -0.0, 33.0], [-4.9, -0.0, 33.0], [-6.13, -4.9, 31.89], [-1.22, -2.04, 31.89], [-3.68, -3.47, 31.88], [-3.68, -1.0, 30.85], [-3.68, -5.94, 30.85], [-2.46, -3.47, 29.42], [-4.9, -3.47, 29.42], [-6.14, -5.76, 29.41], [-1.23, -1.18, 29.41], [-3.68, -5.95, 27.95], [-3.68, -0.99, 27.95], [-3.68, -3.47, 27.08], [-1.23, -2.06, 26.89], [-6.13, -4.88, 26.89], [-0.0, -0.0, 25.86], [-2.46, -0.0, 25.86], [-3.68, -4.89, 24.84], [-3.68, -2.05, 24.84], [-1.23, -3.47, 24.67], [-1.23, -0.99, 23.75], [-6.13, -5.95, 23.75], [-4.91, -3.47, 22.35], [-2.46, -3.47, 22.36], [-3.69, -5.77, 22.32], [-3.68, -1.17, 22.32], [-6.13, -6.03, 20.77], [-1.22, -0.9, 20.76], [-1.23, -3.47, 20.13], [-3.68, -1.93, 19.81], [-3.68, -5.0, 19.81]], "relaxed_positions_A": [[-3.68, -1.73, 7.32], [-4.91, -3.47, 8.54], [-3.68, -1.73, 9.77], [-4.91, 0.0, 11.0], [-3.68, -1.73, 12.22], [-4.91, -3.47, 13.43], [-3.68, -1.73, 14.66], [-4.91, -3.47, 15.85], [-3.68, -1.67, 17.14], [-4.91, -3.47, 18.15], [-1.23, -1.73, 7.32], [-2.45, -3.47, 8.54], [-1.23, -1.73, 9.77], [-2.45, 0.0, 11.0], [-1.23, -1.73, 12.22], [-2.45, -3.47, 13.43], [-1.23, -1.73, 14.68], [-2.45, -3.47, 15.85], [-1.23, -1.65, 17.16], [-2.45, -3.47, 18.15], [-3.68, -5.2, 7.32], [-2.45, 0.0, 8.54], [-3.68, -5.2, 9.77], [-4.91, -3.47, 11.0], [-3.68, -5.2, 12.22], [-2.45, -0.0, 13.45], [-3.68, -5.21, 14.66], [-2.45, -0.0, 15.92], [-3.68, -5.27, 17.14], [-2.45, -0.0, 18.56], [-6.13, -5.2, 7.32], [0.0, 0.0, 8.54], [-6.13, -5.2, 9.77], [-2.45, -3.47, 11.0], [-6.13, -5.2, 12.22], [0.0, -0.0, 13.45], [-6.13, -5.21, 14.68], [0.0, -0.0, 15.92], [-6.13, -5.29, 17.16], [0.0, -0.0, 18.56], [-2.45, -0.0, 33.03], [-4.9, -0.0, 33.03], [-6.13, -4.9, 31.92], [-1.22, -2.04, 31.92], [-3.67, -3.47, 31.91], [-3.67, -1.0, 30.88], [-3.67, -5.94, 30.88], [-2.46, -3.47, 29.45], [-4.9, -3.47, 29.45], [-6.13, -5.76, 29.44], [-1.23, -1.18, 29.44], [-3.68, -5.95, 27.98], [-3.68, -0.99, 27.98], [-3.68, -3.47, 27.1], [-1.23, -2.06, 26.92], [-6.13, -4.88, 26.92], [-0.0, -0.0, 25.89], [-2.45, -0.0, 25.89], [-3.67, -4.9, 24.86], [-3.69, -2.04, 24.86], [-1.23, -3.47, 24.69], [-1.23, -0.99, 23.78], [-6.13, -5.95, 23.78], [-4.91, -3.47, 22.35], [-2.45, -3.47, 22.35], [-3.68, -5.77, 22.32], [-3.69, -1.17, 22.32], [-6.13, -6.01, 20.81], [-1.23, -0.93, 20.81], [-1.23, -3.47, 20.03], [-3.68, -1.97, 19.8], [-3.68, -4.97, 19.8]], "largest_force_eV_per_A": 0.014}, "run_times": ["structure search with the learned potential PET-MAD and D3 (72 atoms): 189 s on 16 vCPUs (AMD EPYC).", "r²SCAN+rVV10 relaxation of a slab in our DFT code, 7 runs (32 to 72 atoms): 64 to 2,532 s each on 16 vCPUs (AMD EPYC, Intel Xeon).", "r²SCAN+rVV10 single point of a slab in our DFT code, 3 runs (72 atoms): 656 to 2,149 s each on 60 vCPUs (AMD EPYC, Intel Xeon).", "r²SCAN+rVV10 single point of a slab in our DFT code, 4 runs (32 to 40 atoms): 35 to 376 s each on 16 vCPUs (AMD EPYC, Intel Xeon)."]}